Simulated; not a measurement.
{"formula": "K2V3O8", "space_group": "P4bm", "property": "electronic permittivity and Born charges", "method": {"name": "HSE06 perturbation theory, with the ions held, on the structure from r²SCAN+U (U = 1 eV on V), in its magnetic order", "program": "dft", "known_error": "In our tests of HSE06 on 15 magnetic insulators, beside four in which it gave no value or didn't finish, the electronic permittivity was typically 6% from the measured one, and no crystal's mean error was much over 10%, except in two compounds of Eu, whose values were 20 and 51% too high."}, "notes": ["The indices and the reflectance, at normal incidence, hold well below the gap and above the vibrations, and the polarisability is by Clausius and Mossotti's relation. A single permittivity is a mean over directions, and the single index and the reflectance follow from the mean electronic permittivity. The principal indices are listed lowest first, and the birefringence is their spread.", "Tensors have x along a and y in the plane of a and b, and a Born tensor is that of the atom at its site's listed position, with a row for each direction of the field. An element's sites are numbered in the structure's order.", "The structure's stability wasn't tested in HSE06.", "The remaining notes are on the crystal's structure and ground state.", "r²SCAN+U can choose the wrong magnetic order, or give one to a crystal that really has none.", "A U can give moments to a compound with one d electron that really has none, as it does the metal SrVO₃, and VO₂, whose ions really pair."], "caution": "The crystal's structure or ground state is in some doubt; see the notes after the results.", "values": {"electronic_permittivity": 3.15, "refractive_index": 1.77, "principal_refractive_indices": [1.628, 1.843, 1.843], "birefringence": 0.215, "reflectance_below_the_gap": 0.078, "electronic_polarisability_Å3_per_formula_unit": 20.7, "electronic_permittivity_tensor": [[3.4, 0, 0], [0, 3.4, 0], [0, 0, 2.65]], "born_charges_e": [{"site": "K", "mean": 1.23, "tensor": [[1.15, 0.15, 0.01], [0.15, 1.15, 0.01], [0.03, 0.03, 1.4]]}, {"site": "V1", "mean": 3.84, "tensor": [[4.62, -0.2, 0], [0.2, 4.62, 0], [0, 0, 2.29]]}, {"site": "V2", "mean": 3.85, "tensor": [[4.35, 0.06, 0], [0.06, 4.35, 0], [0.1, 0.1, 2.85]]}, {"site": "O1", "mean": -1.19, "tensor": [[-0.91, 0.01, 0], [-0.01, -0.91, 0], [0, 0, -1.75]]}, {"site": "O2", "mean": -2.21, "tensor": [[-2.83, -2.18, 0], [-2.18, -2.83, 0], [0, 0, -0.98]]}, {"site": "O3", "mean": -1.22, "tensor": [[-0.71, -0.12, -0.12], [-0.12, -0.71, -0.12], [-0.02, -0.02, -2.23]]}, {"site": "O4", "mean": -2.04, "tensor": [[-1.26, -1.02, -0.18], [-0.97, -3.96, -0.47], [-0.04, -0.28, -0.9]]}]}, "structure": {"cell": {"a": 8.872, "c": 5.282}, "sites": [["K", "4c", 0.1691, 0.6691, 0], ["V", "2a", 0, 0, 0.461], ["V", "4c", 0.3659, 0.8659, 0.4685], ["O", "2a", 0, 0, 0.7639], ["O", "2b", 0.5, 0, 0.3465], ["O", "4c", 0.3693, 0.8693, 0.7777], ["O", "8d", 0.0866, 0.1921, 0.3533]], "relaxed_in": "r²SCAN+U (U = 1 eV on V)", "starting_structure": "a calculated one from the Materials Project"}, "ground_state": {"method": "r²SCAN+U", "program": "dft", "energy_above_hull_meV_per_atom": 0, "magnetic_order": "ferromagnetic", "kind_of_order_is_decided_in_this_method": false}, "notes_on_the_results": {"notes": ["The remaining notes are on the crystal's structure and ground state.", "The magnetic order is undecided, since the lowest states are too close to rank with confidence."]}, "run_times": {"this_property": ["HSE06 single point (26 atoms, 12 k-points, spin-polarised): 3.0 min on 16 vCPUs (AMD EPYC).", "HSE06 DFPT permittivity and Born charges with their ground state (26 atoms, 12 k-points, further k-points of its own for the field's response, spin-polarised): 4.4 min on 32 vCPUs (AMD EPYC).", "Together these used 3.2 vCPU-hours."]}}